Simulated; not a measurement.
{"formula": "CoAs3", "space_group": "Im-3", "property": "the optical frequencies, with the atoms that move in each", "method": {"name": "lattice dynamics at Γ, starting from the crystal as relaxed in r²SCAN", "program": "our DFT code", "run_in": "r²SCAN", "as_run": ["Our DFT code calculated the vibrations at Γ by perturbation theory in r²SCAN, for the relaxed crystal."], "in_general": "The harmonic frequencies at the zone centre of the primitive cell are calculated in the ground state's own method and magnetic order, for a metal or an insulator. They leave out the longitudinal shift, anharmonicity and the rest of the zone, so they can't show that a crystal is stable. Against 15 or more crystals' measurements, r²SCAN's and HSE06's highest frequency was typically 2 or 3% off, more if soft. Our DFT code gives the force constants, or VASP the forces on displaced atoms, from which our own scripts take them. The scripts impose the crystal's symmetry and the acoustic sum rule, and find the modes."}, "notes": ["Our DFT code calculated the vibrations at Γ by perturbation theory in r²SCAN, for the relaxed crystal."], "structure": {"cell": {"a": 8.201}, "sites": [["Co", "8c", 0.25, 0.25, 0.25], ["As", "24g", 0, 0.1507, 0.3418]], "relaxed_in": "r²SCAN", "starting_structure": "a measured one from the Crystallography Open Database"}, "values": {"lowest_optical_vibration_at_Γ_in_cm⁻¹": 124, "highest_vibration_at_Γ_without_the_longitudinal_shift_in_cm⁻¹": 319}, "notes_on_the_results": {"notes": ["Optical vibrations at Γ in cm⁻¹, each with the element that has the largest share of its kinetic energy: 124 (×3, 98% As), 131 (×3, 100% As), 167 (65% As), 168 (×3, 86% As), 173 (×3, 100% As), 188 (×2, 62% As), 196 (×2, 100% As), 207 (×3, 90% As), 217 (×3, 100% As), 218 (100% As), 244 (×3, 63% As), 251 (×3, 100% As), 258 (100% As), 269 (×2, 100% As), 290 (×3, 79% Co), 299 (65% Co), 305 (×3, 62% Co), 311 (×2, 62% Co), 319 (×3, 75% Co). In a polar crystal these are the transverse frequencies.", "Each element's frequency in cm⁻¹, if one of its atoms moved in every primitive cell, all in step, with the other atoms held, as a root mean square over sites and directions: Co 275 and As 208. The root mean square of all the frequencies at Γ, with the three acoustic ones as zero, is 227 cm⁻¹."]}, "run_times": {"this_calculation": ["Our DFT code, r²SCAN DFPT Γ-point phonons with their ground state (16 atoms, 6×6×6 k-mesh): 15 min on 16 vCPUs (AMD EPYC)."]}}